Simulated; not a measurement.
{"formula": "Cu6NiGeS8", "space_group": "F-43m", "property": "relaxed structure and formation energy", "method": {"name": "r²SCAN", "program": "dft", "known_error": "On magnetic metals in our tests, it missed measured formation enthalpies by 0.08 eV per atom and volumes by 2% on average. Its competing phases and elements may have used any of our builds. Put on one zero, their energies agreed within 0.13 meV per atom in nine of ten, but about one magnetic run in fifty ended in another state."}, "notes": ["A learned potential took the relaxation's first steps, and DFT finished it. No distortion of lower symmetry was looked for, except any that an order of spins or orbitals brings, so the crystal may be unstable against one.", "The hull is built from a list of measured and predicted phases of these elements, in the same method. Most of those were relaxed by a learned potential and then loosely by DFT, which in a few left the potential's cell as it was.", "In our tests the cohesive energies of 22 transition metals missed by 0.4 eV per atom on average, and a compound carries its elements' errors in proportion.", "The states at the Fermi level are averaged over about 0.1 eV.", "A label such as S1 counts that element's sites, in the structure's order.", "Our list of phases has no other structure of this formula, so none was compared.", "Without a U, r²SCAN can turn an insulating sulfide or selenide with moments into a metal, as r²SCAN did GaV₄S₈ in our tests, though most such metals had no gap in HSE06 either.", "r²SCAN can give a metal moments that are too large, or that the real one lacks, and can choose the wrong order."], "caution": "Some of these results are doubtful; see the notes after them.", "values": {"formation_energy_eV_per_atom": -0.376, "energy_above_hull_meV_per_atom": 12, "cohesive_energy_eV_per_atom": 3.85, "band_gap_eV": 0.0, "states_at_fermi_level_per_eV_per_atom": 0.7, "unenhanced_sommerfeld_coefficient_mJ_per_K2_per_mol_of_atoms": 1.65, "density_g_per_cm3": 4.57, "volume_Å3_per_atom": 17.46, "magnetic_order": "ferromagnetic", "kind_of_order_is_decided_in_this_method": false, "net_moment_μB_per_formula_unit": 0.82, "dimensions_of_bonding": 3, "is_polar": false, "nearest_neighbours_Å": {"Ni–S": 2.18, "Cu–S": 2.23, "Ge–S": 2.25}, "neighbours": {"Cu": "4 S (2 at 2.23 and 2 at 2.29 Å) [CuS₄ tetrahedron, angles 106 to 116°]", "Ni": "4 S at 2.18 Å [NiS₄ tetrahedron]", "Ge": "4 S at 2.25 Å [GeS₄ tetrahedron]", "S1": "1 Ni at 2.18 Å and 3 Cu at 2.23 Å", "S2": "1 Ge at 2.25 Å and 3 Cu at 2.29 Å"}, "shortest_distances_of_other_pairs_Å": {"Cu–Cu": 3.56, "Cu–Ni": 3.67, "Cu–Ge": 3.67}, "lowest_mixture_of_other_formulas": [{"formula": "Cu14Ge3S16", "space_group": "P-43n", "share_of_atoms": 0.688, "formation_energy_eV_per_atom": -0.389, "structure_is_by_analogy": true}, {"formula": "CuNi2S4", "space_group": "Fd-3m", "share_of_atoms": 0.219, "formation_energy_eV_per_atom": -0.431, "structure_is_by_analogy": true}, {"formula": "Cu3S2", "space_group": "P-42_1m", "share_of_atoms": 0.052, "formation_energy_eV_per_atom": -0.267, "structure_is_by_analogy": true}, {"formula": "CuS", "space_group": "R-3m", "share_of_atoms": 0.042, "formation_energy_eV_per_atom": -0.293, "structure_is_from": "our own calculations"}], "energy_above_that_mixture_meV_per_atom": 12}, "structure": {"cell": {"a": 10.378}, "sites": [["Cu", "24f", 0.2424, 0, 0], ["Ni", "4c", 0.25, 0.25, 0.25], ["Ge", "4d", 0.75, 0.75, 0.75], ["S", "16e", 0.1289, 0.1289, 0.1289], ["S", "16e", 0.6249, 0.6249, 0.6249]], "relaxed_in": "r²SCAN", "before_relaxation": {"source": "a calculated one, made by putting other elements into a structure from the Materials Project or the Crystallography Open Database and relaxing it with the learned potential PET-OMat", "space_group": "F-43m", "cell": {"a": 10.45}, "sites": [["Cu", "24f", 0.2424, 0, 0], ["Ni", "4c", 0.25, 0.25, 0.25], ["Ge", "4d", 0.75, 0.75, 0.75], ["S", "16e", 0.1294, 0.1294, 0.1294], ["S", "16e", 0.6243, 0.6243, 0.6243]]}}, "notes_on_the_results": {"notes": ["Through its 4 S, Cu shares corners with 8 Cu (Cu–S–Cu 106 to 111°), 2 Ni and 2 Ge. Through its 4 S, Ni shares corners with 12 Cu. Through its 4 S, Ge shares corners with 12 Cu.", "The formation energy is relative to fcc Cu, ferromagnetic fcc Ni, diamond Ge and orthorhombic S₈.", "The CuS in the mixture lies 8 meV per atom below a measured form, which is in space group P6_3/mmc (COD 9009723).", "The magnetic order is undecided, since the lowest states are too close to rank with confidence."]}, "run_times": {"relaxation_and_ground_state": ["The learned potential PET-OMat, first guess at the structure, which DFT may not use (16 atoms): 7 s on 4 vCPUs (Intel Xeon).", "r²SCAN single point, 17 runs: from 14 s (16 atoms, 6×6×6 k-mesh, light settings) to 2.1 min (32 atoms, 108 k-points, spin-polarised, light settings) on 4 vCPUs, summing to 13 min.", "r²SCAN single point (32 atoms, 512 k-points, spin-polarised): 1.8 min on 16 vCPUs (AMD EPYC).", "r²SCAN relaxation, 2 runs (16 atoms, 5×5×5 k-mesh, spin-polarised): 61 s (6 steps) and 99 s (5 steps) on 4 vCPUs.", "r²SCAN relaxation (16 atoms, 9×9×9 k-mesh, spin-polarised, 3 steps): 6 s on one H100 GPU.", "r²SCAN single point with band energies (16 atoms, 1,024 k-points, bands at 47 k-points, spin-polarised): 31 s on 16 vCPUs (AMD EPYC).", "Together these used 99 vCPU-minutes and 6 s of an H100."]}}